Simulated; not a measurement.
{"formula": "Cs2AgU2S6", "space_group": "C2/m", "property": "Bader charges", "method": {"name": "r²SCAN+rVV10, with Bader's analysis of the density", "program": "our DFT code", "known_error": "In our tests on over 100 crystals, our DFT code's and VASP's mean charges of an element differed by 0.01 e in the median, and by about 0.3 e at most, in perchlorates, where our DFT code's match a calculation with all the electrons."}, "notes": ["A Bader charge is not an oxidation state: in a salt it's usually smaller, and in an alloy it also counts how the atoms share the space.", "Our own script averages the atoms' charges, and gives any maximum of the density on a bond between two like atoms of a non-metal or metalloid to those atoms.", "The values leave out spin–orbit coupling.", "The remaining notes are on the crystal's structure and ground state.", "A partly filled 5f shell has several states in r²SCAN, and a calculation can end in one that is up to 0.1 eV per atom above the lowest, with another gap and another ranking of the magnetic orders.", "The ground state's moments on uranium are the spins alone, without the orbital moments that spin–orbit coupling brings. The real moments on uranium, and their order, may be quite different, or they may vanish.", "r²SCAN puts the filled 5f levels of uranium too high and the empty ones too low, so the real gap may be much wider than r²SCAN's.", "With spin–orbit coupling a gap in r²SCAN+rVV10 is usually too narrow, so it needn't be nearer the real one than the gap without.", "r²SCAN+rVV10 can choose the wrong magnetic order, or give one to a crystal that really has none."], "caution": "The crystal's structure or ground state is in some doubt; see the notes after the results.", "values": {"mean_charges_e": {"Cs": 0.82, "Ag": 0.5, "U": 2.16, "S": -1.08}, "mean_basin_volumes_Å3": {"Cs": 36.9, "Ag": 20.6, "U": 18.8, "S": 31.0}}, "structure": {"cell": {"a": 6.848, "b": 11.991, "c": 8.403, "beta": 104.14}, "sites": [["Cs", "4g", 0, 0.1579, 0], ["Ag", "2c", 0, 0, 0.5], ["U", "4h", 0, 0.3344, 0.5], ["S", "4i", 0.2994, 0, 0.3192], ["S", "8j", 0.2317, 0.1791, 0.6801]], "relaxed_in": "r²SCAN+rVV10", "starting_structure": "a calculated one from the Alexandria database"}, "ground_state": {"method": "r²SCAN+rVV10", "program": "our DFT code", "energy_above_hull_meV_per_atom": 43, "magnetic_order": "ferromagnetic", "kind_of_order_is_decided_in_this_method": false}, "notes_on_the_results": {"notes": ["The basins leave out 5% of the cell, where the density is under 0.001 electrons per bohr³.", "The remaining notes are on the crystal's structure and ground state.", "The magnetic order is undecided, since an order that lay near or below parallel spins in rougher runs has no final run on this structure.", "A distortion to a lower symmetry shifts atoms by up to 0.01 Å, which is averaged out in the structure that is given."]}, "run_times": {"this_property": ["Our DFT code, r²SCAN+rVV10 single point with Bader charges (22 atoms, 192 k-points, spin-polarised): 11 min on 16 vCPUs (Intel Xeon)."]}}